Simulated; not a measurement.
{"formula": "MnP3O9", "space_group": "Cc", "property": "band gap", "method": {"name": "HSE06, without phonons or spin–orbit coupling", "program": "dft", "known_error": "In our tests on 44 magnetic insulators of 3d metals, HSE06 missed the measured gap, mostly an edge of absorption, by 0.7 eV on average, and was usually too wide."}, "notes": ["The least direct gap is taken within one spin.", "HSE06's band edges were sought on its k-mesh, at points where the ground state's bands lie at or near their edges, and where its own levels pointed to a narrower gap. So a place that symmetry doesn't fix is usually taken from those bands, and is only rough.", "Excitations within a partly filled d shell can absorb light far below this gap.", "Coordinates of k are in the reciprocal axes of the conventional cell.", "The remaining notes are on the crystal's structure and ground state.", "r²SCAN+U can choose the wrong magnetic order, or give one to a crystal that really has none."], "caution": "The crystal's structure or ground state is in some doubt; see the notes after the results.", "structure": {"cell": {"a": 11.381, "b": 6.578, "c": 9.669, "beta": 91.32}, "sites": [["Mn", "4a", 0, 0.0209, 0], ["P", "4a", 0.0581, 0.3148, 0.7482], ["P", "4a", 0.133, 0.2554, 0.235], ["P", "4a", 0.3103, 0.4176, 0.7673], ["O", "4a", 0.0187, 0.2246, 0.614], ["O", "4a", 0.0462, 0.4466, 0.2355], ["O", "4a", 0.114, 0.1259, 0.3566], ["O", "4a", 0.1267, 0.156, 0.0943], ["O", "4a", 0.1954, 0.2801, 0.7721], ["O", "4a", 0.259, 0.3588, 0.2437], ["O", "4a", 0.3644, 0.4035, 0.9105], ["O", "4a", 0.3829, 0.3587, 0.6494], ["O", "4a", 0.493, 0.2475, 0.3742]], "relaxed_in": "r²SCAN+U (U = 1.7 eV on Mn)", "starting_structure": "a calculated one from the Alexandria database"}, "values": {"band_gap_eV": 3.48, "gap_type": "indirect", "valence_top_at": "zone-boundary point k = (0.5, 0.5, −0.5)", "conduction_bottom_at": "near k = (0, 0.57, 0)", "least_direct_gap_eV": 3.51, "least_direct_gap_at": "near k = (0.5, 0.17, 0.25)", "sizes_of_the_largest_moments_within_atomic_spheres_μB": {"Mn": 3.35}}, "ground_state": {"method": "r²SCAN+U", "program": "dft", "energy_above_hull_meV_per_atom": 23, "band_gap_eV": 1.83, "magnetic_order": "ferromagnetic", "kind_of_order_is_decided_in_this_method": false}, "notes_on_the_results": {"notes": ["Both edges belong to the majority spin.", "The remaining notes are on the crystal's structure and ground state.", "The crystal lies 23 meV per atom above another structure of this formula, one from the Materials Project in space group Pccn.", "The magnetic order is undecided, since the lowest states are too close to rank with confidence."]}, "run_times": {"this_property": ["HSE06 single point with band energies (26 atoms, 24 k-points, bands at 4 k-points, spin-polarised): 85 s on 16 vCPUs (Intel Xeon)."]}}